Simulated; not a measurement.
{"formula": "Hf3Rh2Pd2", "space_group": "C2/m", "property": "electric field gradients and quadrupole couplings", "method": {"name": "r²SCAN", "program": "our DFT code", "known_error": "In our tests on 74 crystals, 83 quadrupole couplings of various elements lay typically 10% from the measured ones, and within 25% four times in five, though small ones can be far off."}, "notes": ["The gradients are for atoms at rest. Vzz is the tensor's principal value of largest size. A coupling is the size of eQVzz/h, for the isotope's tabulated quadrupole moment Q (Stone, IAEA, INDC(NDS)-0833, 2021). A site's number counts its element's sites in the structure's order.", "Spin–orbit coupling is left out, which can move the gradients at and beside Hf. In our tests it moved some heavy elements' by next to nothing, and Bi's in Bi₂Se₃ by over half.", "The gradient at Pd is what is left of large parts that cancel. In our repeats of gradients over 0.3 × 10²¹ V/m² that passed our other checks, our DFT code's and VASP's sizes differed by over a quarter at 3 of 36 sites of Pd and 12 of 55 of Pt."], "caution": "Some of these results are doubtful; see the notes after them.", "values": {"sites": {"Hf1": {"Vzz_1e21_V_per_m2": -12.1, "asymmetry": 0.69, "Vzz_axis": "at 51° to its shortest bond (to Rh)", "isotope": "177Hf", "quadrupole_coupling_size_MHz": 988, "highest_NQR_line_MHz": 201}, "Hf2": {"Vzz_1e21_V_per_m2": -2.6, "asymmetry": 0.99, "isotope": "177Hf", "quadrupole_coupling_size_MHz": 212, "highest_NQR_line_MHz": 40.6}, "Rh": {"Vzz_1e21_V_per_m2": -7.58, "asymmetry": 0.6}, "Pd": {"Vzz_1e21_V_per_m2": -1.21, "asymmetry": 0.68, "isotope": "105Pd", "quadrupole_coupling_size_MHz": 19.3, "highest_NQR_line_MHz": 5.38}}}, "structure": {"cell": {"a": 8.741, "b": 4.091, "c": 6.94, "beta": 104.79}, "sites": [["Hf", "2a", 0, 0, 0], ["Hf", "4i", 0.3927, 0, 0.2889], ["Rh", "4i", 0.304, 0, 0.8756], ["Pd", "4i", 0.1319, 0, 0.4238]], "relaxed_in": "r²SCAN", "starting_structure": "a calculated one from the Alexandria database"}, "ground_state": {"method": "r²SCAN", "program": "our DFT code", "energy_above_hull_meV_per_atom": 93, "magnetic_order": "none"}, "notes_on_the_results": {"notes": ["At Rh and Pd, a coarser mesh of k-points may change the gradient by up to a quarter, or by 0.04 × 10²¹ V/m² where it is small.", "Where the asymmetry is near 1, Vzz's sign and axis say little."]}, "run_times": {"this_property": ["Our DFT code, r²SCAN single point with electric field gradients, 2 runs (7 atoms): 22 s (1,600 k-points) and 43 s (3,200 k-points) on 16 vCPUs (AMD EPYC)."]}}